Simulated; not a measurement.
{"formula": "CaY3S4", "space_group": "Pmmm", "property": "Bader charges", "method": {"name": "r²SCAN, with Bader's analysis of the density", "program": "our DFT code", "known_error": "In our tests on over 100 crystals, our DFT code's and VASP's mean charges of an element differed by 0.01 e in the median, and by about 0.3 e at most, in perchlorates, where our DFT code's match a calculation with all the electrons."}, "notes": ["Sites are numbered by element in the order of the structure's list, and are given only where an element's atoms differ by 0.05 e or more.", "A Bader charge is not an oxidation state: in a salt it's usually smaller, and in an alloy it also counts how the atoms share the space.", "Our own script averages the atoms' charges, and gives any maximum of the density on a bond between two like atoms of a non-metal or metalloid to those atoms.", "Electrons between the atoms, as in an electride, count as an atom's unless the density has a maximum there."], "structure": {"cell": {"a": 3.925, "b": 5.544, "c": 7.889}, "sites": [["Ca", "1a", 0, 0, 0], ["Y", "1c", 0, 0, 0.5], ["Y", "2t", 0.5, 0.5, 0.2607], ["S", "1e", 0, 0.5, 0], ["S", "1g", 0, 0.5, 0.5], ["S", "2s", 0.5, 0, 0.2512]], "relaxed_in": "r²SCAN", "starting_structure": "a calculated one, made by putting other elements into a structure from the Materials Project or the Crystallography Open Database and relaxing it with the learned potential PET-OMat"}, "values": {"mean_charges_e": {"Ca": 1.44, "Y": 1.75, "S": -1.67}, "charges_of_unlike_sites_e": {"S1": -1.6, "S2": -1.81, "S3": -1.64}, "mean_basin_volumes_Å3": {"Ca": 12.8, "Y": 15.4, "S": 28.1}}, "ground_state": {"method": "r²SCAN", "program": "our DFT code", "energy_above_hull_meV_per_atom": 9, "magnetic_order": "none"}, "run_times": {"this_property": ["Our DFT code, r²SCAN single point with Bader charges (8 atoms, 500 k-points): 14 s on 4 vCPUs (AMD EPYC)."]}}